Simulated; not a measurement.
{"material": "Hf0.5Zr0.5O2 with Li on 6.25% of the cation sites and compensating vacancies on 4.69% of the O sites, stress-free", "series": ["Fluorite oxides with 2 Li on cation sites and 3 anion vacancies, in a cell of 32 formula units, stress-free: the host changes", "Hf0.5Zr0.5O2 with 2 X on cation sites and 3 anion vacancies, in a cell of 32 formula units, stress-free: the element X changes"], "method": "Plane-wave PAW DFT in our DFT code, with static nuclei, in a neutral periodic cell of 32 formula units, Hf15Zr15Li2O61. Structures were searched with the learned potential PET-MAD, which also proposed the steps, and relaxed on r²SCAN+rVV10's forces at the k-point (¼, ¼, ¼). Values in r²SCAN, PBEsol and LDA are each relaxed again in that functional, on its own lattice, and HSE06's are single points on the r²SCAN+rVV10 structures. Energies, gaps and charges are taken on four k-points that include Γ, after a search for lower electronic states, which also tries spin in the main method, and in the others if the gap is narrow. A gap is between the last filled and the first empty level there, a defect's included. The smooth cutoff is centred at 570 eV, or 510 eV in HSE06. The cell's edges are free and its angles held. The polar phase's long axis is a, its polar and spacer layers alternate along b, and its polar axis is c. Space groups are those of the pure oxides. The starting state was tested for a plateau by relaxing its atoms further, towards 0.001 eV/Å, and then its cell if they moved, and any fall of over 0.5 meV per formula unit was kept. The reversed states and any minimum on a route weren't tested so. The cations are in one fixed quasi-random arrangement. Coordinations are Hoppe's effective ones, with their weighted bond lengths. The dopants' and vacancies' sites aren't searched again in the reversed state, so it can differ in energy. Uniform reversal is a climbing elastic band on which the rows of anions along c are held in step, as is the ions' net shift along a and b. The atoms are otherwise free. A barrier is its top over the starting state. That top wasn't tested for a second unstable direction, so a lower way may lie beside it. The polarisation is half the charge that a reversal moves along c, by Berry phases. Those phases, and the images' and the reversed state's energies, are at (¼, ¼, ¼). The steepest slope is the field along c at which the band's own path would run downhill throughout. Nothing is relaxed in a field, so it only estimates the intrinsic coercive field. Real films switch by nuclei and moving walls, at lower fields. The free path holds no atoms, and its barrier depends on the cell's size. It was searched with PET-MAD, on which its way between the saddles rests. The other methods have only the saddle that is highest in the main one.", "known_errors": ["The checks against measurements give mean differences, for r²SCAN+rVV10 unless another method is named. Our marks were set beforehand. A value's is in brackets, and changes between compositions or stresses have to be within 50% of their size, with 80% going the right way.", "The polarisation by the tetragonal route, against spontaneous ones inferred from Y-doped HfO2 films: 12% off on 3 values (mark 20%). This met our marks.", "That polarisation, against √3 times the remanent one of (111) HfO2 films with Ce, Y or Zr: 2.1 times as large on 5 values (mark 20%); the changes are 46% off; 2 of 2 go the right way. This missed our marks. A remanent value counts only the part of a film that is polar and switches.", "The steepest slope of a uniform reversal's energy against its polarisation, on the route where it's least, against the coercive fields along c of (111) HfO2 films with Ce, Y or Zr: 7.7 times as large on 5 values (mark 50%). This missed our marks. Films switch by nuclei and moving walls.", "Barriers have no measured values. Other dopants weren't checked, nor the effects of vacancies or strain.", "VASP's r²SCAN+rVV10 differs by 4% on 22 barriers (of 74 meV per formula unit on average).", "In undoped crystals, on 24 barriers (of 106 meV per formula unit on average), the differences from the RPA are 5% for r²SCAN+rVV10, 7% for r²SCAN, 5% for PBEsol, 9% for LDA and 12% for HSE06.", "The free path is searched twice, the second time harder, and the lower sound one is kept. ", "Our DFT code warns that the Berry phases' mesh is coarse, but 2×2×4 k-points changed 15 polarisations by 0.3% at most.", "Another quasi-random arrangement of the dopants changed 48 uniform barriers by 11% on average, and 37 meV per formula unit at most."], "doubts": ["Some of these results are doubtful; see the notes after them."], "starting_state": {"r²SCAN+rVV10": {"a_b_c_A": [5.202, 5.051, 5.092], "volume_per_cation_site_A3": 33.45, "by_element": {"Li": {"coordination": 4.0, "bond_A": 2.028, "bader_charge_e": 0.91}, "Hf": {"coordination": 6.5, "bond_A": 2.116, "bader_charge_e": 2.72}, "Zr": {"coordination": 6.5, "bond_A": 2.14, "bader_charge_e": 2.69}, "O": {"coordination": 3.4, "bond_A": 2.125, "bader_charge_e": -1.36}}, "mean_anion_shifts_from_fluorite_A": {"tetragonal_along_a": 0.295, "polar_along_c": 0.193, "antipolar_along_c": 0.198}}, "gap_eV": {"r²SCAN+rVV10": 4.36, "HSE06": 5.51}}, "uniform_reversal": {"by the tetragonal structure": {"motion": "The threefold oxygens go back through their fluorite sites, and the same layers end polar.", "barrier_meV_per_formula_unit": {"r²SCAN+rVV10": 16.5, "r²SCAN": 16.0, "PBEsol": 15.2, "HSE06": 13.2}, "polarisation_uC_per_cm2": {"r²SCAN+rVV10": 37.2, "r²SCAN": 36.9, "PBEsol": 38.9}, "steepest_slope_as_a_field_there_and_back_MV_per_cm": {"r²SCAN+rVV10": [4.2, 3.3], "r²SCAN": [5.3, 2.7], "PBEsol": [4.8, 3.3]}, "reversed_state's_energy_meV_per_formula_unit": {"r²SCAN+rVV10": 12.0, "r²SCAN": 10.8, "PBEsol": 9.9}, "r²SCAN+rVV10": {"band": "It began as a straight one by the undistorted tetragonal structure, since a band by way of the relaxed tetragonal minimum was higher.", "anions'_mean_travel_against_the_cations_A": 0.413, "effective_charge_of_an_anion_over_that_travel_e": -1.98, "images": {"charge_switched_uC_per_cm2": [0.0, 5.1, 10.6, 16.5, 22.5, 28.8, 35.4, 41.8, 48.8, 55.9, 61.8, 68.8, 74.4], "energy_meV_per_formula_unit": [0.0, 2.4, 6.9, 10.2, 9.5, 5.5, 2.0, 3.7, 9.3, 14.8, 16.5, 14.0, 12.0], "largest_force_left_eV_per_A": 0.04}}, "top": {"r²SCAN+rVV10": {"a_b_c_A": [5.203, 5.066, 5.084], "volume_per_cation_site_A3": 33.5, "by_element": {"Li": {"coordination": 4.4, "bond_A": 2.07, "bader_charge_e": 0.91}, "Hf": {"coordination": 6.3, "bond_A": 2.116, "bader_charge_e": 2.72}, "Zr": {"coordination": 6.4, "bond_A": 2.136, "bader_charge_e": 2.69}, "O": {"coordination": 3.3, "bond_A": 2.124, "bader_charge_e": -1.36}}, "mean_anion_shifts_from_fluorite_A": {"tetragonal_along_a": 0.27, "polar_along_c": -0.147, "antipolar_along_c": -0.127}}, "gap_eV": {"r²SCAN+rVV10": 4.44, "HSE06": 5.59}}}, "with the layers changing roles": {"motion": "The spacer layers turn polar as the polar ones turn into spacers. Halfway is the Pbcn structure, or the tetragonal one where the antipolar shift vanishes.", "no_band_to_a_reversed_state": "In r²SCAN+rVV10 the reversed state relaxed to a structure nearer to the tetragonal phase. It ended 0.32 Å rms from the pure tetragonal phase, with 2 atoms over 0.7 Å from its sites, and 16% of the way to the antipolar phase."}, "across the cation planes": {"motion": "The threefold oxygens go on through a plane of cations, by the Pbcm structure. That moves charge the opposite way to the other two routes.", "barrier_meV_per_formula_unit": {"r²SCAN+rVV10": 169.3, "r²SCAN": 174.1, "PBEsol": 163.5, "HSE06": 187.0}, "polarisation_uC_per_cm2": {"r²SCAN+rVV10": 71.6, "r²SCAN": 71.3, "PBEsol": 70.5}, "steepest_slope_as_a_field_there_and_back_MV_per_cm": {"r²SCAN+rVV10": [20.4, 15.7], "r²SCAN": [21.8, 15.8], "PBEsol": [21.1, 15.7]}, "reversed_state's_energy_meV_per_formula_unit": {"r²SCAN+rVV10": 26.1, "r²SCAN": 26.3, "PBEsol": 24.7}, "r²SCAN+rVV10": {"anions'_mean_travel_against_the_cations_A": 0.828, "effective_charge_of_an_anion_over_that_travel_e": -1.89, "images": {"charge_switched_uC_per_cm2": [0.0, 8.0, 16.5, 27.3, 40.9, 56.2, 72.9, 89.4, 104.3, 117.2, 127.4, 136.2, 143.2], "energy_meV_per_formula_unit": [0.0, 6.1, 25.0, 66.1, 119.9, 156.6, 169.2, 155.0, 115.3, 73.8, 44.8, 29.9, 26.1], "largest_force_left_eV_per_A": 0.05}}, "top": {"r²SCAN+rVV10": {"a_b_c_A": [5.25, 4.99, 5.058], "volume_per_cation_site_A3": 33.13, "by_element": {"Li": {"coordination": 4.8, "bond_A": 2.07, "bader_charge_e": 0.91}, "Hf": {"coordination": 6.0, "bond_A": 2.102, "bader_charge_e": 2.71}, "Zr": {"coordination": 6.0, "bond_A": 2.121, "bader_charge_e": 2.67}, "O": {"coordination": 3.1, "bond_A": 2.103, "bader_charge_e": -1.35}}, "mean_anion_shifts_from_fluorite_A": {"tetragonal_along_a": 0.318, "polar_along_c": 0.597, "antipolar_along_c": 0.596}}, "gap_eV": {"r²SCAN+rVV10": 3.85, "HSE06": 4.92}}}}, "easiest_uniform_route": {"r²SCAN+rVV10": "by the tetragonal structure", "r²SCAN": "by the tetragonal structure", "PBEsol": "by the tetragonal structure", "HSE06": "by the tetragonal structure"}, "lowest_free_path_found": {"search": "PET-MAD relaxed 8 paths, towards 2 reversed states. The one that was kept, by its r²SCAN+rVV10 top, began as the route by the tetragonal structure, taken as a moving front. It has 2 high summits in PET-MAD, of which r²SCAN+rVV10 refined 1.", "barrier_meV_per_formula_unit": {"r²SCAN+rVV10": 13.1, "r²SCAN": 11.4, "PBEsol": 11.6, "HSE06": 10.2}, "PET-MAD": {"deepest_well_on_the_way_under_both_polar_states_meV_per_formula_unit": 9}, "r²SCAN+rVV10": {"barrier_eV_per_cell": 0.42, "barrier_over_the_lowest_uniform_one": 0.79, "rows_of_oxygen_at_the_top": {"under a fifth of the way": 0, "on their way": 1, "over four fifths of the way": 7}}, "top": {"r²SCAN+rVV10": {"a_b_c_A": [5.206, 5.064, 5.085], "volume_per_cation_site_A3": 33.51, "by_element": {"Li": {"coordination": 4.3, "bond_A": 2.07, "bader_charge_e": 0.91}, "Hf": {"coordination": 6.4, "bond_A": 2.115, "bader_charge_e": 2.72}, "Zr": {"coordination": 6.5, "bond_A": 2.138, "bader_charge_e": 2.69}, "O": {"coordination": 3.3, "bond_A": 2.125, "bader_charge_e": -1.36}}, "mean_anion_shifts_from_fluorite_A": {"tetragonal_along_a": 0.274, "polar_along_c": -0.16, "antipolar_along_c": -0.144}}, "gap_eV": {"r²SCAN+rVV10": 4.39, "HSE06": 5.54}}}, "changes": {"from": "Hf0.5Zr0.5O2, stress-free", "the barrier to uniform reversal by the tetragonal structure, in meV per formula unit": {"r²SCAN+rVV10": -45.7, "r²SCAN": -45.1, "PBEsol": -44.0, "HSE06": -46.2, "methods_agree_on_the_sign": "yes among these, but the polar phase isn't kept in LDA"}, "the barrier to uniform reversal across the cation planes, in meV per formula unit": {"r²SCAN+rVV10": 21.1, "r²SCAN": 12.3, "PBEsol": 11.1, "HSE06": 5.5, "methods_agree_on_the_sign": "yes among these, but the polar phase isn't kept in LDA"}, "the barrier on the lowest free path found, in meV per formula unit": {"r²SCAN+rVV10": -43.7, "r²SCAN": -50.0, "PBEsol": -44.7, "methods_agree_on_the_sign": "yes among these, but the polar phase isn't kept in LDA", "note": "The two paths lead to different reversed states, by different routes, which the methods can rank differently."}, "the polarisation that reverses by the tetragonal structure, in μC/cm²": {"r²SCAN+rVV10": -16.6, "r²SCAN": -15.1, "PBEsol": -15.6, "methods_agree_on_the_sign": "yes among these, but the polar phase isn't kept in LDA"}, "the polarisation that reverses across the cation planes, in μC/cm²": {"r²SCAN+rVV10": 4.3, "r²SCAN": 2.8, "PBEsol": 3.5, "methods_agree_on_the_sign": "yes among these, but the polar phase isn't kept in LDA"}}, "r²SCAN+rVV10_structure_at_the_top_by_the_tetragonal_structure": {"cell_A": [[10.406, 0.0, 0.0], [0.0, 10.131, 0.0], [0.0, 0.0, 10.167]], "fractional_positions": {"Li": "0.9702 0.0459 0.0350; 0.2580 0.5049 0.3084", "Hf": "0.9887 0.0096 0.5319; 0.0074 0.2433 0.7813; 0.9977 0.4877 0.5090; 0.9993 0.7405 0.2835; 0.2332 0.2484 0.5239; 0.2417 0.7435 0.5063; 0.5065 0.2439 0.2788; 0.5026 0.2551 0.7672; 0.5069 0.5161 0.0132; 0.4875 0.5006 0.5079; 0.5082 0.7366 0.2732; 0.7477 0.0218 0.7676; 0.7312 0.2446 0.0254; 0.7395 0.2503 0.5204; 0.7439 0.7550 0.0311", "Zr": "0.0143 0.2428 0.2728; 0.9910 0.5150 0.0282; 0.0288 0.7282 0.7582; 0.2585 0.0117 0.2750; 0.2554 0.9953 0.7674; 0.2201 0.2202 0.0125; 0.2653 0.4958 0.7740; 0.2568 0.7400 0.0114; 0.4830 0.0087 0.0223; 0.4880 0.0060 0.5200; 0.5188 0.7443 0.7613; 0.7652 0.0097 0.2689; 0.7557 0.5044 0.2712; 0.7712 0.5119 0.7718; 0.7544 0.7564 0.5211", "O": "0.1269 0.1087 0.1533; 0.1103 0.1099 0.4010; 0.1373 0.1145 0.6484; 0.0995 0.1080 0.8988; 0.0960 0.3657 0.1182; 0.1454 0.3627 0.3898; 0.0837 0.3573 0.6299; 0.1692 0.3426 0.8630; 0.1147 0.6771 0.1270; 0.1020 0.6217 0.3996; 0.1578 0.6161 0.6426; 0.1237 0.5976 0.8894; 0.1625 0.8540 0.3476; 0.0939 0.8585 0.6129; 0.1552 0.8509 0.8696; 0.3787 0.1532 0.1426; 0.3582 0.1402 0.3986; 0.3904 0.1295 0.6479; 0.3494 0.1240 0.8918; 0.4074 0.3896 0.3644; 0.3413 0.3807 0.6264; 0.4095 0.3843 0.8915; 0.3922 0.6262 0.1346; 0.3684 0.6452 0.3958; 0.4057 0.6259 0.6443; 0.3731 0.6303 0.8872; 0.3133 0.9063 0.1053; 0.4190 0.9012 0.3543; 0.3397 0.8854 0.6112; 0.4191 0.8858 0.8651; 0.6299 0.1090 0.1452; 0.6111 0.1125 0.3969; 0.6368 0.1265 0.6454; 0.5963 0.1237 0.8941; 0.5660 0.3569 0.1193; 0.6602 0.3528 0.3659; 0.5839 0.3627 0.6161; 0.6644 0.3663 0.8667; 0.6397 0.6177 0.1443; 0.6116 0.6088 0.3935; 0.6591 0.6284 0.6452; 0.6230 0.6240 0.8935; 0.5749 0.8524 0.1108; 0.6676 0.8505 0.3614; 0.5981 0.8715 0.6214; 0.6896 0.8692 0.8756; 0.8701 0.1602 0.1540; 0.8619 0.1315 0.4019; 0.8870 0.1404 0.6465; 0.8477 0.1396 0.8920; 0.8217 0.4080 0.1007; 0.9047 0.3892 0.3611; 0.8325 0.3964 0.6133; 0.9246 0.4071 0.8647; 0.8827 0.6355 0.1536; 0.8580 0.6322 0.3961; 0.9082 0.6272 0.6392; 0.8757 0.6626 0.8959; 0.8532 0.8923 0.1236; 0.9090 0.8870 0.3891; 0.8516 0.8897 0.6497"}}, "notes_on_the_results": {"doubts": ["The cell that is listed as the polar phase is strongly distorted, and lies 28% of the way to the tetragonal phase. The other energies count from it.", "In LDA, the polar phase relaxed to a structure nearer to the tetragonal phase. It ended 0.32 Å rms from the pure tetragonal phase, with 2 atoms over 0.7 Å from its sites, and 16% of the way to the antipolar phase."]}, "run_times": ["tighter r²SCAN+rVV10 relaxations of the phases in our DFT code, 12 runs (93 atoms): 65 to 96 s each on 8 vCPUs (AMD EPYC 9755).", "one route's r²SCAN+rVV10 relaxations and elastic bands in our DFT code, with starts and steps from PET-MAD, 4 runs (93 atoms): 320 to 1,074 s each on 8 vCPUs (AMD EPYC 9755).", "a search for paths with PET-MAD, and its r²SCAN+rVV10 saddles in our DFT code, 2 runs (93 atoms): 790 to 1,245 s each on 16 vCPUs (AMD EPYC 9755).", "r²SCAN+rVV10 single points in our DFT code, with a search for lower electronic states and Bader charges (93 atoms): 1,975 s on 8 vCPUs (AMD EPYC 9755).", "the phases, bands and saddle relaxed again in r²SCAN, in our DFT code, with steps from PET-MAD (93 atoms): 1,824 s on 8 vCPUs (AMD EPYC 9755).", "tighter r²SCAN relaxations of the phases in our DFT code (93 atoms): 205 s on 8 vCPUs (AMD EPYC 9755).", "r²SCAN single points in our DFT code, with a search for lower electronic states (93 atoms): 682 s on 8 vCPUs (AMD EPYC 9755).", "the phases, bands and saddle relaxed again in PBEsol, in our DFT code, with steps from PET-MAD (93 atoms): 1,285 s on 8 vCPUs (AMD EPYC 9755).", "tighter PBEsol relaxations of the phases in our DFT code (93 atoms): 225 s on 8 vCPUs (AMD EPYC 9755).", "PBEsol single points in our DFT code, with a search for lower electronic states (93 atoms): 172 s on 8 vCPUs (AMD EPYC 9755).", "the phases, bands and saddle relaxed again in LDA, in our DFT code, with steps from PET-MAD (93 atoms): 337 s on 8 vCPUs (AMD EPYC 9755).", "tighter LDA relaxations of the phases in our DFT code (93 atoms): 383 s on 8 vCPUs (AMD EPYC 9755).", "LDA single points in our DFT code, with a search for lower electronic states (93 atoms): 64 s on 8 vCPUs (AMD EPYC 9755).", "HSE06 single points in our DFT code, with a search for lower electronic states, 2 runs (93 atoms): 14 to 59 s each on one H100.", "r²SCAN+rVV10 single points in our DFT code, with a search for lower electronic states and Berry phases (93 atoms): 1,791 s on 8 vCPUs (AMD EPYC 9755).", "r²SCAN single points in our DFT code, with a search for lower electronic states and Berry phases (93 atoms): 1,412 s on 8 vCPUs (AMD EPYC 9755).", "PBEsol single points in our DFT code, with a search for lower electronic states and Berry phases (93 atoms): 392 s on 8 vCPUs (AMD EPYC 9755).", "r²SCAN+rVV10 single points in our DFT code, with a search for lower electronic states, 2 runs (93 atoms): 233 to 276 s each on 8 vCPUs (AMD EPYC 9755)."]}